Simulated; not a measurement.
{"formula": "MgPd15In4", "space_group": "P4/mmm", "property": "orbital make-up of the electronic states", "method": {"name": "r²SCAN, with Löwdin's projections of the states", "program": "our DFT code", "known_error": "In our tests on 61 crystals, our DFT code and VASP agreed within 0.05 eV on a centre and 1 point on a share nine times in ten, but another choice of orbitals often changes a share by 10 to 60% of itself, and typically moves a centre by 0.1 eV, or by 0.3 for an early metal's d and 0.7 for a metal's p."}, "notes": ["Our DFT code projects the states on free atoms' orbitals, made orthogonal by Löwdin's method, and our own script averages over energy, so counts and shares are approximate.", "A shell's centre is the mean energy of the middle 80% of its filled states, over all its element's atoms, and its marks are the means around their 10% and 90% points. Its count includes its share of the bonds, so a formally empty shell has one too.", "Energies are from the Fermi level, and states are counted down to −12 eV, or −17 for In 5s and In 5p. A shell may have gaps between its marks, so its centre is a mean and needn't be a level. Weight in a distant band can pull a mark far out, and the centre too.", "Densities of states are of both spins, and are converged to about 5%, except beside narrow peaks and in dips. Those at the Fermi level are averaged over about 0.1 eV, so beside a steep edge they take in its tail.", "The rest of the states lies in shells that aren't named, such as most elements' outer s, or in no orbital, as between the atoms. Most metals' empty p shells aren't projected on, so their neighbours' counts and shares take in part of that weight.", "These states are calculated without spin–orbit coupling, which would split In 5p."], "values": {"filled_shells": {"Pd 4d": {"electrons_per_atom": 9.4, "centre_eV": -2.49, "lower_mark_eV": -4.2, "upper_mark_eV": -0.8}, "In 5s": {"electrons_per_atom": 1.1, "centre_eV": -5.98, "lower_mark_eV": -7.8, "upper_mark_eV": -0.6}, "In 5p": {"electrons_per_atom": 1.9, "centre_eV": -3.61, "lower_mark_eV": -5.6, "upper_mark_eV": -1.1}}, "states_at_the_fermi_level_per_eV_per_atom": 0.77, "mean_states_per_eV_per_atom_in_ranges_from_the_fermi_level": {"−1.5 to 0 eV": 1.38, "−0.3 to 0 eV": 1.09, "0 to 0.3 eV": 0.51, "0 to 1.5 eV": 0.26}, "shares_at_the_fermi_level_percent": {"Pd 4d": 77, "In 5s": 5, "In 5p": 4, "the rest": 14}, "states_at_the_fermi_level_per_eV_per_atom_of_its_element": {"Pd 4d": 0.79, "In 5s": 0.2, "In 5p": 0.16}}, "structure": {"cell": {"a": 3.982, "c": 19.968}, "sites": [["Mg", "1a", 0, 0, 0], ["Pd", "1c", 0.5, 0.5, 0], ["Pd", "2e", 0, 0.5, 0.5], ["Pd", "2h", 0.5, 0.5, 0.1973], ["Pd", "2h", 0.5, 0.5, 0.399], ["Pd", "4i", 0, 0.5, 0.0971], ["Pd", "4i", 0, 0.5, 0.2981], ["In", "2g", 0, 0, 0.1974], ["In", "2g", 0, 0, 0.3991]], "relaxed_in": "r²SCAN", "starting_structure": "a calculated one from the Alexandria database"}, "ground_state": {"method": "r²SCAN", "program": "our DFT code", "energy_above_hull_meV_per_atom": 28, "magnetic_order": "none"}, "notes_on_the_results": {"notes": ["Within 1.5 eV of the Fermi level the density of states, per eV and atom and averaged over about 0.1 eV, is highest (2.93) at the lower end of that range. Within 1.5 eV of the Fermi level it is lowest (0.16) at +0.85 eV."]}, "run_times": {"this_property": ["Our DFT code, r²SCAN single point with density of states (20 atoms, 243 k-points, 1,156-point k-mesh for the density of states): 56 s on 16 vCPUs (Intel Xeon)."]}}